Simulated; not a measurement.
{"formula": "Na2MgSn2S6", "space_group": "C2/m", "property": "band gap", "method": {"name": "HSE06, without phonons or spin–orbit coupling, but for the values that name the coupling", "program": "dft", "known_error": "In our tests on 150 semiconductors to which it gave 1 to 4 eV, HSE06 missed the measured gap by 0.3 eV on average, and was up to about 1 eV too narrow in ionic ones."}, "notes": ["HSE06's band edges were sought on its k-mesh, at points where the ground state's bands lie at or near their edges, and where its own levels pointed to a narrower gap. So a place that symmetry doesn't fix is usually taken from those bands, and is only rough.", "The change that spin–orbit coupling makes to the gap is from HSE06 made self-consistent with it.", "Coordinates of k are in the reciprocal axes of the conventional cell."], "values": {"band_gap_eV": 2.58, "gap_type": "indirect", "valence_top_at": "near k = (0.14, 0.43, −0.37)", "conduction_bottom_at": "zone-boundary point k = (0.5, 0.5, −0.5)", "least_direct_gap_eV": 2.85, "least_direct_gap_at": "zone-boundary point k = (0.5, 0.5, −0.5)", "band_gap_with_spin_orbit_eV": 2.58, "least_direct_gap_with_spin_orbit_eV": 2.85}, "structure": {"cell": {"a": 6.449, "b": 11.175, "c": 7.113, "beta": 107.79}, "sites": [["Na", "4g", 0, 0.165, 0], ["Mg", "2c", 0, 0, 0.5], ["Sn", "4h", 0, 0.3321, 0.5], ["S", "4i", 0.2681, 0, 0.2918], ["S", "8j", 0.2398, 0.1717, 0.7142]], "relaxed_in": "r²SCAN", "starting_structure": "a calculated one from the Alexandria database"}, "ground_state": {"method": "r²SCAN", "program": "dft", "energy_above_hull_meV_per_atom": 0, "band_gap_eV": 2.05, "band_gap_with_spin_orbit_eV": 2.05, "magnetic_order": "none"}, "run_times": {"this_property": ["HSE06 single point with band energies, 2 runs (11 atoms): 10 s (18 k-points, bands at 2 k-points) and 40 s (36 k-points, bands at 6 k-points) on 16 vCPUs (Intel Xeon).", "HSE06+SOC single point with band energies (11 atoms, 18 k-points, bands at 2 k-points): 71 s on 16 vCPUs (Intel Xeon).", "Together these used 32 vCPU-minutes."]}}